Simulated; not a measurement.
{"formula": "W2MoCoB3", "space_group": "Cmcm", "property": "electric field gradients and quadrupole couplings", "method": {"name": "r²SCAN", "program": "dft", "known_error": "In our tests on 74 crystals, 83 quadrupole couplings of various elements lay typically 10% from the measured ones, and within 25% four times in five, though small ones can be far off."}, "notes": ["The gradients are for atoms at rest. Vzz is the tensor's principal value of largest size. A coupling is the size of eQVzz/h, for the isotope's tabulated quadrupole moment Q (Stone, IAEA, INDC(NDS)-0833, 2021). A site's number counts its element's sites in the structure's order.", "Spin–orbit coupling is left out, which can move the gradients at and beside W. In our tests it moved some heavy elements' by next to nothing, and Bi's in Bi₂Se₃ by over half.", "We haven't compared a gradient at W with measurement, so the known error doesn't cover it.", "The remaining notes are on the crystal's structure and ground state.", "r²SCAN puts the magnetic metals Cr, Fe and Co too low in energy beside many of their compounds, so one that has been made can seem unstable, most of all where that element is among its competing phases."], "caution": "Some of these results are doubtful; see the notes after them.", "structure": {"cell": {"a": 3.162, "b": 8.409, "c": 10.732}, "sites": [["W", "8f", 0, 0.2884, 0.1062], ["Mo", "4c", 0, 0.001, 0.25], ["Co", "4a", 0, 0, 0], ["B", "4c", 0, 0.7079, 0.25], ["B", "8f", 0, 0.4148, 0.6022]], "relaxed_in": "r²SCAN", "starting_structure": "a calculated one, made by putting other elements into a structure from the Materials Project or the Crystallography Open Database and relaxing it with the learned potential PET-OMat"}, "values": {"sites": {"W": {"Vzz_1e21_V_per_m2": -4.77, "asymmetry": 0.12}, "Mo": {"Vzz_1e21_V_per_m2": -3.3, "asymmetry": 0.93, "isotope": "95Mo", "quadrupole_coupling_size_MHz": 1.75, "highest_NQR_line_MHz": 0.47}, "Co": {"Vzz_1e21_V_per_m2": 2.93, "asymmetry": 0.35, "isotope": "59Co", "quadrupole_coupling_size_MHz": 29.8, "highest_NQR_line_MHz": 6.31}, "B1": {"Vzz_1e21_V_per_m2": -0.24, "asymmetry": 0.39, "Vzz_axis": "along a", "isotope": "11B", "quadrupole_coupling_size_MHz": 0.236, "highest_NQR_line_MHz": 0.121}, "B2": {"Vzz_1e21_V_per_m2": -0.55, "asymmetry": 0.84, "Vzz_axis": "along a", "isotope": "11B", "quadrupole_coupling_size_MHz": 0.54, "highest_NQR_line_MHz": 0.3}}}, "ground_state": {"method": "r²SCAN", "program": "dft", "energy_above_hull_meV_per_atom": 3, "magnetic_order": "none"}, "notes_on_the_results": {"notes": ["By Löwdin's projections, B1's p orbital along the axis of Vzz holds 0.93 electrons, and the two across it 0.88 each on average; B2's p orbital along the axis of Vzz holds 0.96 electrons, and the two across it 0.88 each on average. These counts move charge from anions to cations, so they compare only between sites with like neighbours, and to about 0.03 electron. In our tests an imbalance of under 0.2 electron followed the gradient poorly.", "At W, Mo and Co, a coarser mesh of k-points may change the gradient by up to a quarter, or by 0.04 × 10²¹ V/m² where it is small.", "Where the asymmetry is near 1, Vzz's sign and axis say little."]}, "run_times": {"this_property": ["r²SCAN single point with electric field gradients, 2 runs (14 atoms): 10 s (648 k-points) and 12 s (1,280 k-points) on 16 vCPUs (AMD EPYC).", "r²SCAN single point (14 atoms, 648 k-points): 13 s on 16 vCPUs (AMD EPYC).", "Together these used 9.3 vCPU-minutes."]}}